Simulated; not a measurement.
{"formula": "Mg2PdSi", "space_group": "P6_3/mmc", "property": "optical response and colour of a metal", "method": {"name": "r²SCAN", "program": "dft", "known_error": "In our tests on 21 metals, its reflectance near 633 nm missed the measured one by 4 percentage points in the median, but by 19 to 28 in copper, TiN and AuAl₂, and in an earlier test by 38 in VN."}, "notes": ["The spectrum is that of independent particles, without local fields or spin–orbit coupling. The free electrons' damping isn't calculated, but taken as 0.1 eV. The transitions between bands are smeared by 0.1 eV, and their lifetimes, which would smooth peaks and dips, are left out.", "A reflectance is a flat surface's at normal incidence, and the colour is that of its mirror reflection in daylight. They and ε are means over polarisations. The film is free-standing and has that mean ε, and the sunlight is AM1.5G. The sphere is far smaller than the wavelength, and a value for a range is a mean over photon energy. The dip is the lowest clear local minimum from 390 to 750 nm, and its place is only rough.", "The lowest plasmon is taken as the first energy at which ε₁ rises through zero with an ε₂ under 2, or under 5 if that zero is sharp. The strongest peak of energy loss can lie far higher. Over 8 eV ε₁ often grazes zero, so the plasmon can be many eV wide, and another zero could have counted. Its energy hasn't been tested against measurement."], "structure": {"cell": {"a": 4.286, "c": 8.607}, "sites": [["Mg", "4f", "1/3", "2/3", 0.586], ["Pd", "2c", "1/3", "2/3", 0.25], ["Si", "2b", 0, 0, 0.25]], "relaxed_in": "r²SCAN", "starting_structure": "a calculated one from the Alexandria database"}, "values": {"unscreened_plasma_energy_of_free_electrons_eV": 5.02, "least_unscreened_plasma_energy_over_polarisations_eV": 3.01, "polarisation_of_plasmon_and_onset": "across c", "lowest_plasmon_eV": 14.95, "interband_onset_eV": null, "reflectance_percent": {"450 nm": 50, "550 nm": 52, "633 nm": 53, "650 nm": 52}, "permittivity_at_633_nm": {"ε1": 4.7, "ε2": 21}, "dip_in_reflectance": {"wavelength_nm": 410, "reflectance_percent": 47}, "interband_ε2": {"0.5 eV": 19, "0.75 eV": 10, "1 eV": 7.1, "1.25 eV": 9.1, "1.5 eV": 13, "2 eV": 20, "3 eV": 14, "5 eV": 6.1}, "colour_CIELAB": {"L*": 78, "a*": -1, "b*": 3, "C*": 3}, "sunlight_absorbed_by_an_opaque_piece_percent": 46, "daylight_through_a_10_nm_film_percent": 25, "width_of_hyperbolic_range_eV": 0.23, "absorption_of_a_small_sphere_in_water_um2_per_um3": {"400 to 700 nm": 15, "700 to 1350 nm": 5.8}, "mean_interband_ε2_from_800_to_2500_nm": 11}, "ground_state": {"method": "r²SCAN", "program": "dft", "energy_above_hull_meV_per_atom": 39, "magnetic_order": "none"}, "notes_on_the_results": {"notes": ["The free electrons' plasma energy is 5.02 eV (5.8 across c and 3.0 along c). The plasmon is given for light polarised across c, where the crystal conducts best. That polarisation's ε₁ first rises through zero at 1.38 eV, but with an ε₂ of 15 that is too damped to count as a plasmon. The lowest zero that is sharp, or has little loss, is the plasmon at 14.95 eV.", "Up to 8 eV, the mean ε₂ of the transitions between bands has a local peak of 20 at 2.0 eV. For light polarised across c, the ε₂ of the transitions between bands is already over 1 at 0.3 eV, the lowest energy that is looked at, so no onset is given. A clear window, in which it stays under 1 just above the plasmon, is looked for only where the plasmon lies under 5 eV.", "At 633 nm, by axis, ε is −0.43 + 22i across c and 15 + 19i along c. Depending on the polarisation, it reflects 55% across c and 48% along c, a contrast of 7 points.", "The absorption of a small sphere of it in water has no strong, clear peak between 0.5 and 5 eV, but rises to 84 μm² per μm³ by 5 eV. The sphere's plasmon needs ε₁ near −3.5 and a small ε₂.", "From 0.84 eV to 1.07 eV the crystal is hyperbolic: ε₁ is negative for one polarisation and positive for another, and in both larger in size than ε₂. The loss matters least at 0.92 eV, where ε is −26 + 14i across c and 6.4 + 3.4i along c. Its lower end is set by the positive ε₁, and just beyond it ε is 3.5 + 4.0i along c. Its upper end is set by the negative ε₁, and just beyond it ε is −12 + 13i across c."]}, "run_times": {"this_property": ["r²SCAN single point with independent-particle optics (8 atoms, 500 k-points, 95 bands, k·p interpolation between the k-points): 56 s on 4 vCPUs (AMD EPYC)."]}}